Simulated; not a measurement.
{"formula": "Sc3Hf5As8", "space_group": "R-3m", "property": "electric field gradients and quadrupole couplings", "method": {"name": "r²SCAN", "program": "dft", "known_error": "In our tests on 74 crystals, 83 quadrupole couplings of various elements lay typically 10% from the measured ones, and within 25% four times in five, though small ones can be far off."}, "notes": ["The gradients are for atoms at rest. Vzz is the tensor's principal value of largest size. A coupling is the size of eQVzz/h, for the isotope's tabulated quadrupole moment Q (Stone, IAEA, INDC(NDS)-0833, 2021). A site's number counts its element's sites in the structure's order.", "Spin–orbit coupling is left out, which can move the gradients at and beside Hf. In our tests it moved some heavy elements' by next to nothing, and Bi's in Bi₂Se₃ by over half."], "caution": "Some of these results are doubtful; see the notes after them.", "values": {"sites": {"Sc": {"Vzz_1e21_V_per_m2": -0.35, "asymmetry": 0.51, "isotope": "45Sc", "quadrupole_coupling_size_MHz": 1.85, "highest_NQR_line_MHz": 0.385}, "Hf1": {"Vzz_1e21_V_per_m2": -2.8, "asymmetry": 0.0, "isotope": "177Hf", "quadrupole_coupling_size_MHz": 228, "highest_NQR_line_MHz": 48.9}, "Hf2": {"Vzz_1e21_V_per_m2": 2.89, "asymmetry": 0.0, "isotope": "177Hf", "quadrupole_coupling_size_MHz": 236, "highest_NQR_line_MHz": 50.5}, "Hf3": {"Vzz_1e21_V_per_m2": -2.52, "asymmetry": 0.6, "isotope": "177Hf", "quadrupole_coupling_size_MHz": 205, "highest_NQR_line_MHz": 42.3}, "As1": {"Vzz_1e21_V_per_m2": -0.17, "asymmetry": 0.0, "Vzz_axis": "along c", "isotope": "75As", "quadrupole_coupling_size_MHz": 1.31, "highest_NQR_line_MHz": 0.654}, "As2": {"Vzz_1e21_V_per_m2": 0.26, "asymmetry": 0.63, "Vzz_axis": "towards a neighbouring Hf", "isotope": "75As", "quadrupole_coupling_size_MHz": 1.99, "highest_NQR_line_MHz": 1.06}}}, "structure": {"cell": {"a": 7.657, "c": 18.813}, "sites": [["Sc", "9d", 0.5, 0, 0.5], ["Hf", "3a", 0, 0, 0], ["Hf", "3b", 0, 0, 0.5], ["Hf", "9e", 0.5, 0, 0], ["As", "6c", 0, 0, 0.2505], ["As", "18h", 0.1664, 0.8336, 0.5836]], "relaxed_in": "r²SCAN", "starting_structure": "a calculated one from the Alexandria database"}, "ground_state": {"method": "r²SCAN", "program": "dft", "energy_above_hull_meV_per_atom": 27, "magnetic_order": "none"}, "notes_on_the_results": {"notes": ["At As1, a coarser mesh of k-points changes the gradient by 9%.", "At As2, a coarser mesh of k-points changes the gradient by 6%.", "By Löwdin's projections, As1's p orbital along the axis of Vzz holds 1.35 electrons, and the two across it 1.35 each on average; As2's p orbital along the axis of Vzz holds 1.33 electrons, and the two across it 1.33 each on average. These counts move charge from anions to cations, so they compare only between sites with like neighbours, and to about 0.03 electron. In our tests an imbalance of under 0.2 electron followed the gradient poorly.", "At Sc, Hf1, Hf2 and Hf3, a coarser mesh of k-points may change the gradient by up to a quarter, or by 0.04 × 10²¹ V/m² where it is small."]}, "run_times": {"this_property": ["r²SCAN single point with electric field gradients, 2 runs (16 atoms): 11 s (7×7×7 k-mesh) and 14 s (9×9×9 k-mesh) on 16 vCPUs.", "r²SCAN single point (16 atoms, 7×7×7 k-mesh): 16 s on 16 vCPUs (AMD EPYC).", "Together these used 11 vCPU-minutes."]}}